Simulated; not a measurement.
{"formula": "Sc4NiRu2Sn", "space_group": "R-3m", "property": "electric field gradients and quadrupole couplings", "method": {"name": "r²SCAN", "program": "our DFT code", "known_error": "In our tests on 74 crystals, none a known magnet or with a U, 83 quadrupole couplings lay typically 10% from the measured ones, but small ones can be far off, and in four salts with nearly degenerate d orbitals Fe's Mössbauer splittings were mostly 1.6 to 3 times too large."}, "notes": ["The gradients are for atoms at rest. Vzz is the tensor's principal value of largest size. A coupling is the size of eQVzz/h, for the isotope's tabulated quadrupole moment Q (Stone, IAEA, INDC(NDS)-0833, 2021). A site's number counts its element's sites in the structure's order.", "Spin–orbit coupling is left out, which can move the gradients at and beside Sn. In our tests it moved some heavy elements' by next to nothing, and Bi's in Bi₂Se₃ by over half.", "The gradient at Ni is less sure than the known error says. In our repeats of gradients over 0.3 × 10²¹ V/m² that passed our other checks, our DFT code's and VASP's sizes differed by over a quarter at 17 of 48 sites of Ni and 12 of 44 of Ir, against 4% of all others.", "The gradients are those of the magnetic state, whose order, uneven filling of the orbitals or slight distortion can give a site a gradient or an asymmetry that the structure's symmetry forbids. Where it makes a site's atoms differ, the largest is given. An NQR line leaves out the hyperfine field of that order, which would split it."], "caution": "Some of these results are doubtful; see the notes after them.", "structure": {"cell": {"a": 4.621, "c": 22.778}, "sites": [["Sc", "6c", 0, 0, 0.1167], ["Sc", "6c", 0, 0, 0.3692], ["Ni", "3a", 0, 0, 0], ["Ru", "6c", 0, 0, 0.2494], ["Sn", "3b", 0, 0, 0.5]], "relaxed_in": "r²SCAN", "starting_structure": "a calculated one from the Alexandria database"}, "values": {"sites": {"Sc1": {"Vzz_1e21_V_per_m2": -0.03}, "Sc2": {"Vzz_1e21_V_per_m2": 0.37, "asymmetry": 0.0, "Vzz_axis": "along c (along its bonds to Ru and Sn)", "isotope": "45Sc", "quadrupole_coupling_size_MHz": 1.97, "highest_NQR_line_MHz": 0.422}, "Ni": {"Vzz_1e21_V_per_m2": 1.53, "asymmetry": 0.0, "isotope": "61Ni", "quadrupole_coupling_size_MHz": 5.99, "highest_NQR_line_MHz": 3.0}, "Ru": {"Vzz_1e21_V_per_m2": -0.65, "asymmetry": 0.0, "isotope": "101Ru", "quadrupole_coupling_size_MHz": 7.21, "highest_NQR_line_MHz": 2.16}, "Sn": {"Vzz_1e21_V_per_m2": -0.09, "asymmetry": 0.0}}}, "ground_state": {"method": "r²SCAN", "program": "our DFT code", "energy_above_hull_meV_per_atom": 67, "magnetic_order": "ferromagnetic", "kind_of_order_is_decided_in_this_method": false}, "notes_on_the_results": {"notes": ["At Ni, Ru and Sn, a coarser mesh of k-points may change the gradient by up to a quarter, or by 0.04 × 10²¹ V/m² where it is small.", "At Sc1 the asymmetry comes out as 0.00, with Vzz along c (towards a neighbouring Ni), and 45Sc's coupling and highest NQR line as 0.185 and 0.04 MHz. Only Vzz is given as a value, and it shows only that the gradient is near zero, since in a metal so small a one may be mostly the k-mesh's noise.", "The remaining notes are on the crystal's structure and ground state.", "The magnetic order is undecided, since the lowest states are too close to rank with confidence. DFT often gives a metal weak moments that the real one lacks, so this one's may not be real."]}, "run_times": {"this_property": ["Our DFT code, r²SCAN single point with electric field gradients, 2 runs (8 atoms, spin-polarised): 38 s (1,372 k-points) and 55 s (2,916 k-points) on 16 vCPUs (AMD EPYC)."]}}